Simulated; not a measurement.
{"formula": "CaCu3Ru4O12", "space_group": "Im-3", "property": "magnetic moments under pressure", "method": {"name": "r²SCAN, from cells of slightly less and more volume with the shape and atoms relaxed, at 0 K", "program": "dft", "known_error": "In our tests of r²SCAN on three strongly magnetic metals, the net moment's fall with pressure was within 12% of the measured one in two of them, but three times too small in YFe₂, and in 29 crystals whose d ln m/d ln V was 1 or more, another meta-GGA found no magnetic order in half, and typically differed by a factor of two in the rest."}, "notes": ["The remaining notes are on the crystal's structure and ground state.", "r²SCAN binds monovalent Cu in oxides too weakly against divalent Cu and the metal, by about 0.1 eV for each Cu atom in our test against measurement. So it makes Cu₂O unstable against CuO and Cu, though the real one is stable.", "Without a U, r²SCAN can turn an insulating oxide or halide with moments into a metal.", "r²SCAN can give a metal moments that are too large, or that the real one lacks, and can choose the wrong order."], "caution": "The crystal's structure or ground state is in some doubt; see the notes after the results.", "structure": {"cell": {"a": 7.411}, "sites": [["Ca", "2a", 0, 0, 0], ["Cu", "6b", 0, 0.5, 0.5], ["Ru", "8c", 0.25, 0.25, 0.25], ["O", "24g", 0, 0.1724, 0.3082]], "relaxed_in": "r²SCAN", "starting_structure": "a measured one from the Crystallography Open Database"}, "values": {"log_moment_slope_with_log_volume": 0.85, "hydrostatic_bulk_modulus_GPa": 237}, "ground_state": {"method": "r²SCAN", "program": "dft", "energy_above_hull_meV_per_atom": 5, "magnetic_order": "ferrimagnetic"}, "notes_on_the_results": {"notes": ["With 2% less and more volume (steps of 0.02 in ln V), and the shape and atoms relaxed, in the same magnetic order, the pressure changes by +4.97 and −4.53 GPa, which is a bulk modulus of 237 GPa.", "The integral of the spin density's size, which is 0.39 μB per atom, changes by −1.73% when squeezed and by +1.66% when stretched, so d ln m/d ln V is 0.85. The net moment doesn't change.", "The remaining notes are on the crystal's structure and ground state.", "The ground state leaves out spin–orbit coupling, which is strong on Ru, and can change or remove the moments, and with them the order and any gap."]}, "run_times": {"this_property": ["r²SCAN relaxation in a fixed cell, 3 runs (20 atoms, 8×8×8 k-mesh, spin-polarised): from 23 s (3 steps) to 26 s (4 steps) on 16 vCPUs (AMD EPYC), summing to 75 s."]}}